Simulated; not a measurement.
{"property": "hyperfine couplings of a paramagnetic defect, as ESR and ENDOR would see them", "host": "zinc-blende GaP", "formula": "GaP", "defect": "Te on a site of P next to a vacancy of P", "symbol": "Te_P–v_P", "charge": 1, "spin_S": "1/2", "method": "Every coupling is calculated by DFT, and not measured, in the plane-wave PAW program VASP 6.6.1 (a patched build), with the tensors as in Szász, Hornos, Marsman and Gali (Phys. Rev. B 88, 075202). Each is under its method's name: the screened hybrid HSE06; DD-PBE0, an unscreened hybrid with a share of 1/ε∞ = 0.107 of exact exchange (with ε∞ from r²SCAN in our DFT code); the meta-GGA r²SCAN; or the GGA PBEsol. With less exact exchange a trapped carrier tends to spread further. The cell has 216 sites, on r²SCAN's lattice from our DFT code, with one mean-value k-point, a cutoff of 280 eV and the PAW files Ga_GW, P_GW and Te_GW. The starting structure and the spin came from an earlier search over sites, shapes and spins, in r²SCAN and HSE06 in our DFT code. HSE06 relaxed it at that spin, aiming at forces under 0.05 eV/Å. Each method was then made self-consistent at that one structure and spin, from HSE06's orbitals. To show the one k-point's error, which is probably smaller in the hybrids, PBEsol was also run on a 2×2×2 Monkhorst–Pack mesh. It leaves out the frozen core's polarisation at Ga, P and Te. No quadrupole coupling is given for Ga, as the field gradient there depends too much on the PAW file or on spin–orbit coupling. The calculation is scalar-relativistic, with no spin–orbit coupling, and so has no g shift and no orbital term. It has no vibrations either. Nuclear spins, moments and abundances are from EasySpin's table, after Stone (IAEA INDC(NDS)-0658 and 0650).", "lab_check": "For nuclei other than transition-metal guests' own, the method passed its check against 73 measured couplings of 45 centres: HSE06's median error in a coupling's size was 7%, with 65 within 30%. DD-PBE0's was 7%, r²SCAN's 10% and PBEsol's 19%. HSE06's median error in 16 measured quadrupole couplings' sizes was 8%, and 58 of 71 centres had the point group of their source's model. Signs weren't checked, and many of the measured values were read from abstracts or from others' tables. Another 8 measured centres have no finished calculation.", "known_error": "In tests in HSE06 on a few centres, the largest coupling of the atom with the most spin changed by up to 7% in a cell twice as large (5 centres, in SiC, AlN, Si₃N₄ and HfO₂), by up to 3% with a higher cutoff and finer grids (9 centres), and by under 1% when relaxed further (10). In the first two of those tests, weaker couplings changed by up to 11% and 6%. All of those were at the Γ point. For five more centres in smaller cells of InGaZnO₄, In₂O₃ and ZnO, three of them at a mean-value point, the higher cutoff and finer grids changed none by over 4%. In narrower gaps the spin reaches further, and the errors are larger: for Se⁺ in Si, in PBEsol, 512 sites on a mesh changed the nearest Si's coupling by about 20%, and a weaker one by over a factor of two. Each PAW file was tested on a few small radicals or free ions, against all-electron X2C in PySCF in the same functional, with the coupling's operator by our own code. Each isotope below has VASP's error in a for the worst test with s-like spin, and for the worst with pure p or d spin, whose a comes from polarisation alone, where there was such a test. Those errors are percentages of the all-electron HSE06 value, and a positive one lies on the side away from zero. With p or d spin, much of r²SCAN's and PBEsol's difference from HSE06 in a is this error in the core's treatment, so b and the atoms' spins compare the functionals more fairly. The field gradients weren't tested in that way. Quadrupole couplings of B, Zn, Ga, Ge and In may be somewhat off. Searching 61 defects again, with three times the random moves, found a lower state at 7 of their 183 stable charges (4%).", "definitions": "Couplings are for H = S·A·I, with the state's whole spin S, and include the sign of the isotope's magnetic moment. The isotropic part a is the contact term. The axial part b is half of the dipolar principal value of largest size, so an axial tensor has a + 2b along its axis and a − b across it. At g = 2, 28.0 MHz splits a line by 1 mT. Vzz is the electric field gradient's principal value of largest size, and η is |Vxx − Vyy|/|Vzz|. In the methods other than HSE06, b and Vzz are from the principal values whose axes lie nearest to HSE06's. An atom's spin is the net spin, in electrons, of all the space that is nearer to it than to any other atom, so a vacancy's is shared among its neighbours. The parts by angular momentum are those within its PAW sphere, which misses much of a diffuse orbital and can take in some of a neighbour's. Places are in Å from the defect's middle. They and the axes are in the Cartesian frame of the primitive cell below. A small v is a vacancy.", "notes": ["In the search this charge was never the lowest, at any Fermi level in the gap, so it would be seen only out of equilibrium, as after light or irradiation."], "structure_in_HSE06": {"in_words": "One Te lies on a 4-fold site of P, with 4 Ga at 2.62 to 2.89 Å. A 4-fold site of P is empty, 3.59 Å from the Te. Of the host's other atoms, these have drawn together: Ga–Ga from 3.86 to 2.70 Å.", "atoms_as_element_x_y_z_spin": ["Te 1.27 0.04 -1.27 0.01", "Ga -0.53 1.40 0.55 0.06", "Ga -2.45 1.40 2.44 0.06", "Ga 0.05 -1.37 2.54 0.40", "Ga -0.02 -1.50 -2.95 0.00", "Ga 2.93 -1.53 0.03 0.00", "Ga -2.81 -1.62 -0.28 0.03", "Ga 2.89 1.43 -2.90 0.00"]}, "spin_on_all_atoms_by_element": {"HSE06": {"Ga": 0.67, "P": 0.32, "Te": 0.01}, "DD-PBE0": {"Ga": 0.65, "P": 0.34, "Te": 0.01}, "r²SCAN": {"Ga": 0.65, "P": 0.34, "Te": 0.01}, "PBEsol": {"Ga": 0.63, "P": 0.35, "Te": 0.01}, "PBEsol on the mesh": {"Ga": 0.63, "P": 0.36, "Te": 0.01}}, "isotopes": {"¹²⁵Te": {"I": "1/2", "γ/2π_MHz/T": -13.545, "natural_abundance_percent": 7.07, "tests_on_radicals": {"with s-like spin": {"all_electron_a_in_HSE06_MHz": -3150, "VASP's_error_percent": {"HSE06": -4, "r²SCAN": -17, "PBEsol": 0}}, "with pure p spin": {"all_electron_a_in_HSE06_MHz": 307, "VASP's_error_percent": {"HSE06": 92, "r²SCAN": 212, "PBEsol": 50}}, "VASP's_error_in_b_in_HSE06_percent": 3}}, "⁶⁹Ga": {"I": "3/2", "γ/2π_MHz/T": 10.248, "Q_barn": 0.171, "natural_abundance_percent": 60.108, "tests_on_radicals": {"with s-like spin": {"all_electron_a_in_HSE06_MHz": 1783, "VASP's_error_percent": {"HSE06": 1, "r²SCAN": -4, "PBEsol": 1}}, "with pure p spin": {"all_electron_a_in_HSE06_MHz": -310, "VASP's_error_percent": {"HSE06": 6, "r²SCAN": 39, "PBEsol": 2}}, "VASP's_error_in_b_in_HSE06_percent": 3}}, "³¹P": {"I": "1/2", "γ/2π_MHz/T": 17.251, "natural_abundance_percent": 100.0, "tests_on_radicals": {"with s-like spin": {"all_electron_a_in_HSE06_MHz": 1159, "VASP's_error_percent": {"HSE06": 2, "r²SCAN": -4, "PBEsol": 3}}, "with pure p spin": {"all_electron_a_in_HSE06_MHz": 131, "VASP's_error_percent": {"HSE06": 14, "r²SCAN": -21, "PBEsol": 31}}, "VASP's_error_in_b_in_HSE06_percent": -1}}}, "about_the_shells": "No symmetry was imposed on the runs. The approximate point group has those of the crystal's operations that keep the nearby atoms within 0.07 Å (0.2 Å in a flexible network, if its bonds match), and the main spins and their couplings within 15%, in HSE06 or on a mesh if one was run. Spins and tensors are averaged over it, since the supercell and its k-point often have less symmetry than the defect. Where they split like nuclei by more than that, the group found is too low. A shell is the nuclei of one element that lie about as far from the defect's middle and whose principal values match within about 5% of the largest, by symmetry or by chance. Its values are their mean, and its place, neighbours and axis are those of one of them. Only the defect's own atoms, those with the most spin and the most strongly coupled are given, and none that lies nearly as close to the defect's image in the next cell. The values are for one frozen structure, whose spin can be gathered on fewer atoms than ESR finds. A real centre that hops or tunnels between like distortions shows their average, and one on another of the host's sites may differ.", "approximate_point_group": "C1", "shells": [{"nucleus": "¹²⁵Te", "count": 1, "role": "the defect's own", "place_Å": "1.27 0.04 -1.27", "from_the_nearest_atom_with_the_most_spin_Å": 4.24, "neighbours": "4 Ga at 2.62 to 2.89 Å", "spin_on_each_atom": {"HSE06": 0.011, "DD-PBE0": 0.012, "r²SCAN": 0.012, "PBEsol": 0.014, "PBEsol on the mesh": 0.015}, "spin_in_its_sphere_in_HSE06": {"s": 0.002, "p": 0.008}, "isotropic_a_MHz": {"HSE06": -139, "DD-PBE0": -145, "r²SCAN": -135, "PBEsol": -158, "PBEsol on the mesh": -175}, "axial_b_MHz": {"HSE06": -14.1, "DD-PBE0": -14.9, "r²SCAN": -14.6, "PBEsol": -15.9, "PBEsol on the mesh": -17.7}, "principal_values_in_HSE06_MHz": [-167, -126, -124], "axis_of_b_in_HSE06": "-0.54 0.70 0.47"}, {"nucleus": "⁶⁹Ga", "count": 1, "role": "the one with the most spin in HSE06", "place_Å": "0.05 -1.37 2.54", "neighbours": "3 P at 2.37 to 2.38 Å", "spin_on_each_atom": {"HSE06": 0.398, "DD-PBE0": 0.366, "r²SCAN": 0.389, "PBEsol": 0.327, "PBEsol on the mesh": 0.3}, "spin_in_its_sphere_in_HSE06": {"s": 0.107, "p": 0.183, "d": -0.001}, "isotropic_a_MHz": {"HSE06": 1672, "DD-PBE0": 1546, "r²SCAN": 1613, "PBEsol": 1393, "PBEsol on the mesh": 1239}, "axial_b_MHz": {"HSE06": 74.5, "DD-PBE0": 68.7, "r²SCAN": 75.2, "PBEsol": 60.5, "PBEsol on the mesh": 55.9}, "principal_values_in_HSE06_MHz": [1821, 1599, 1596], "axis_of_b_in_HSE06": "0.56 -0.55 0.62"}, {"nucleus": "⁶⁹Ga", "count": 1, "place_Å": "-2.45 1.40 2.44", "from_the_nearest_atom_with_the_most_spin_Å": 3.74, "neighbours": "3 P at 2.36 to 2.44 Å and 1 Ga at 2.70 Å", "spin_on_each_atom": {"HSE06": 0.056, "DD-PBE0": 0.054, "r²SCAN": 0.054, "PBEsol": 0.053, "PBEsol on the mesh": 0.057}, "spin_in_its_sphere_in_HSE06": {"s": 0.015, "p": 0.025, "d": 0.009}, "isotropic_a_MHz": {"HSE06": 242, "DD-PBE0": 239, "r²SCAN": 247, "PBEsol": 231, "PBEsol on the mesh": 267}, "axial_b_MHz": {"HSE06": 13.4, "DD-PBE0": 12.3, "r²SCAN": 14.3, "PBEsol": 10.9, "PBEsol on the mesh": 11.7}, "principal_values_in_HSE06_MHz": [269, 230, 228], "axis_of_b_in_HSE06": "-0.63 0.15 0.76"}, {"nucleus": "⁶⁹Ga", "count": 1, "place_Å": "-0.53 1.40 0.55", "from_the_nearest_atom_with_the_most_spin_Å": 3.46, "neighbours": "2 P at 2.41 to 2.43 Å, 1 Ga at 2.70 Å and 1 Te at 2.89 Å", "spin_on_each_atom": {"HSE06": 0.063, "DD-PBE0": 0.066, "r²SCAN": 0.056, "PBEsol": 0.07, "PBEsol on the mesh": 0.071}, "spin_in_its_sphere_in_HSE06": {"s": 0.01, "p": 0.022, "d": 0.011}, "isotropic_a_MHz": {"HSE06": 169, "DD-PBE0": 193, "r²SCAN": 173, "PBEsol": 213, "PBEsol on the mesh": 230}, "axial_b_MHz": {"HSE06": 18.4, "DD-PBE0": 16.8, "r²SCAN": 19.9, "PBEsol": 14.9, "PBEsol on the mesh": 15.4}, "principal_values_in_HSE06_MHz": [205, 156, 144], "axis_of_b_in_HSE06": "0.79 -0.33 -0.51"}, {"nucleus": "³¹P", "count": 1, "place_Å": "1.46 -2.82 1.30", "from_the_nearest_atom_with_the_most_spin_Å": 2.37, "neighbours": "4 Ga at 2.33 to 2.37 Å", "spin_on_each_atom": {"HSE06": 0.062, "DD-PBE0": 0.062, "r²SCAN": 0.063, "PBEsol": 0.06, "PBEsol on the mesh": 0.058}, "spin_in_its_sphere_in_HSE06": {"s": 0.005, "p": 0.026, "d": 0.003}, "isotropic_a_MHz": {"HSE06": 108, "DD-PBE0": 100, "r²SCAN": 115, "PBEsol": 93.1, "PBEsol on the mesh": 84.7}, "axial_b_MHz": {"HSE06": 18.2, "DD-PBE0": 18.2, "r²SCAN": 18.4, "PBEsol": 17.2, "PBEsol on the mesh": 17.4}, "principal_values_in_HSE06_MHz": [145, 91.7, 88.3], "axis_of_b_in_HSE06": "-0.63 0.68 0.37"}, {"nucleus": "³¹P", "count": 1, "place_Å": "-1.30 2.67 -1.38", "from_the_nearest_atom_with_the_most_spin_Å": 5.78, "neighbours": "4 Ga at 2.35 to 2.43 Å", "spin_on_each_atom": {"HSE06": 0.026, "DD-PBE0": 0.027, "r²SCAN": 0.028, "PBEsol": 0.028, "PBEsol on the mesh": 0.028}, "spin_in_its_sphere_in_HSE06": {"s": 0.006, "p": 0.012}, "isotropic_a_MHz": {"HSE06": 116, "DD-PBE0": 117, "r²SCAN": 123, "PBEsol": 125, "PBEsol on the mesh": 104}, "axial_b_MHz": {"HSE06": 7.64, "DD-PBE0": 7.7, "r²SCAN": 7.95, "PBEsol": 7.68, "PBEsol on the mesh": 8.23}, "principal_values_in_HSE06_MHz": [131, 109, 107], "axis_of_b_in_HSE06": "0.52 -0.56 0.65"}, {"nucleus": "³¹P", "count": 1, "place_Å": "-1.25 -2.76 3.96", "from_the_nearest_atom_with_the_most_spin_Å": 2.38, "neighbours": "4 Ga at 2.35 to 2.38 Å", "spin_on_each_atom": {"HSE06": 0.051, "DD-PBE0": 0.051, "r²SCAN": 0.051, "PBEsol": 0.049, "PBEsol on the mesh": 0.046}, "spin_in_its_sphere_in_HSE06": {"s": 0.004, "p": 0.02, "d": 0.003}, "isotropic_a_MHz": {"HSE06": 88.0, "DD-PBE0": 82.5, "r²SCAN": 95.0, "PBEsol": 76.7, "PBEsol on the mesh": 68.0}, "axial_b_MHz": {"HSE06": 14.5, "DD-PBE0": 14.6, "r²SCAN": 14.6, "PBEsol": 13.5, "PBEsol on the mesh": 13.4}, "principal_values_in_HSE06_MHz": [117, 75.1, 71.9], "axis_of_b_in_HSE06": "0.37 0.68 -0.64"}, {"nucleus": "³¹P", "count": 1, "place_Å": "-4.01 2.73 1.25", "from_the_nearest_atom_with_the_most_spin_Å": 5.91, "neighbours": "4 Ga at 2.35 to 2.36 Å", "spin_on_each_atom": {"HSE06": 0.032, "DD-PBE0": 0.032, "r²SCAN": 0.035, "PBEsol": 0.032, "PBEsol on the mesh": 0.034}, "spin_in_its_sphere_in_HSE06": {"s": 0.005, "p": 0.015, "d": 0.001}, "isotropic_a_MHz": {"HSE06": 93.7, "DD-PBE0": 93.9, "r²SCAN": 103, "PBEsol": 99.1, "PBEsol on the mesh": 86.0}, "axial_b_MHz": {"HSE06": 9.96, "DD-PBE0": 9.81, "r²SCAN": 10.4, "PBEsol": 9.48, "PBEsol on the mesh": 11.0}, "principal_values_in_HSE06_MHz": [114, 84.4, 83.1], "axis_of_b_in_HSE06": "0.70 -0.59 0.41"}], "agreement_between_methods": {"about": "Each is against HSE06. The overlap is 1 − Σ|s − s′|/Σ(|s| + |s′|) over all atoms, and is 1 where their spins are the same. The counts and the mean are over the shells above that have a principal value of 5 MHz or more in HSE06, and the mean is of the changes' sizes, in the principal value whose axis lies nearest to that of HSE06's largest.", "DD-PBE0": {"overlap_of_the_atoms'_spins": 0.97, "shells_with_the_same_sign_of_a": "8 of 8", "same_strongest_shell": true, "mean_change_in_the_largest_principal_value_percent": 5}, "r²SCAN": {"overlap_of_the_atoms'_spins": 0.97, "shells_with_the_same_sign_of_a": "8 of 8", "same_strongest_shell": true, "mean_change_in_the_largest_principal_value_percent": 5}, "PBEsol": {"overlap_of_the_atoms'_spins": 0.92, "shells_with_the_same_sign_of_a": "8 of 8", "same_strongest_shell": true, "mean_change_in_the_largest_principal_value_percent": 11}}, "host_crystal": {"space_group": "F-43m", "primitive_cell_Å": ["2.7260 -2.7260 0.0000", "-2.7260 0.0000 -2.7260", "2.7260 2.7260 0.0000"], "supercell_matrix": [[-3, -6, -3], [-3, 0, 3], [-3, 0, -3]], "nearest_image_Å": 16.4}, "run_times": ["a rough start in PBEsol or PBEsol+U, an HSE06 relaxation, and the couplings in HSE06 and then in the three other methods, and in PBEsol on a mesh, in VASP (215 atoms): 6,197 s on 32 vCPUs (AMD EPYC)."]}